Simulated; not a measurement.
{"formula": "LaHo2TaO7", "space_group": "Cmcm", "property": "electric field gradients and quadrupole couplings", "method": {"name": "r²SCAN", "program": "our DFT code", "known_error": "In our tests on 74 crystals, 83 quadrupole couplings of various elements lay typically 10% from the measured ones, and within 25% four times in five, though small ones can be far off."}, "notes": ["The gradients are for atoms at rest. Vzz is the tensor's principal value of largest size. A coupling is the size of eQVzz/h, for the isotope's tabulated quadrupole moment Q (Stone, IAEA, INDC(NDS)-0833, 2021). A site's number counts its element's sites in the structure's order.", "Spin–orbit coupling is left out, which can move the gradients at and beside Ta. In our tests it moved some heavy elements' by next to nothing, and Bi's in Bi₂Se₃ by over half.", "Any hyperfine field from the 4f moments of Ho is left out.", "The remaining notes are on the crystal's structure and ground state.", "Ho is calculated as trivalent, with its 4f electrons held in the core, so their moment and levels are left out. Its PAW file is pslibrary's, regenerated with an added f projector that was set by agreement with VASP.", "The gap in r²SCAN is usually too narrow, but the 4f levels that are left out, above all Pr's and Tb's, can really lie inside a wide gap, and make the real one narrower still.", "With spin–orbit coupling a gap in r²SCAN is usually too narrow, so it needn't be nearer the real one than the gap without.", "The ground state's values with spin–orbit coupling are our DFT code's without it, plus the changes that VASP finds in r²SCAN, since our DFT code can't add it with our PAW files that hold 4f electrons in the core."], "caution": "The crystal's structure or ground state is in some doubt; see the notes after the results.", "structure": {"cell": {"a": 7.52, "b": 10.523, "c": 7.565}, "sites": [["La", "4a", 0, 0, 0], ["Ho", "8g", 0.2326, 0.2664, 0.25], ["Ta", "4b", 0, 0.5, 0], ["O", "4c", 0, 0.1456, 0.25], ["O", "4c", 0, 0.4357, 0.25], ["O", "4c", 0, 0.8601, 0.25], ["O", "16h", 0.192, 0.3734, 0.5328]], "relaxed_in": "r²SCAN", "starting_structure": "a guess, made by putting other elements into another crystal's structure, and relaxing or resizing it with learned potentials"}, "values": {"sites": {"La": {"Vzz_1e21_V_per_m2": 17.9, "asymmetry": 0.65, "Vzz_axis": "along a", "isotope": "139La", "quadrupole_coupling_size_MHz": 88.9, "highest_NQR_line_MHz": 18.2}, "Ho": {"Vzz_1e21_V_per_m2": null}, "Ta": {"Vzz_1e21_V_per_m2": 30.5, "asymmetry": 0.23, "isotope": "181Ta", "quadrupole_coupling_size_MHz": 2339, "highest_NQR_line_MHz": 499}, "O1": {"Vzz_1e21_V_per_m2": -1.92, "asymmetry": 0.26, "isotope": "17O", "quadrupole_coupling_size_MHz": 1.19, "highest_NQR_line_MHz": 0.352}, "O2": {"Vzz_1e21_V_per_m2": -1.21, "asymmetry": 0.0, "isotope": "17O", "quadrupole_coupling_size_MHz": 0.751, "highest_NQR_line_MHz": 0.225}, "O3": {"Vzz_1e21_V_per_m2": -0.62, "asymmetry": 0.25, "isotope": "17O", "quadrupole_coupling_size_MHz": 0.386, "highest_NQR_line_MHz": 0.114}, "O4": {"Vzz_1e21_V_per_m2": 1.75, "asymmetry": 0.36, "isotope": "17O", "quadrupole_coupling_size_MHz": 1.08, "highest_NQR_line_MHz": 0.316}}}, "ground_state": {"method": "r²SCAN", "program": "our DFT code", "energy_above_hull_meV_per_atom": 0, "magnetic_order_without_4f_moments": "none"}, "notes_on_the_results": {"notes": ["In 10²¹ V/m², Vzz comes out as −22.0 (asymmetry 0.67) at Ho. That isn't given as a value, since the 4f electrons are frozen as a round shell, which leaves out their own gradient.", "The remaining notes are on the crystal's structure and ground state.", "The ground state's band edges weren't searched for again with spin–orbit coupling, so its gap with that may be too wide."]}, "run_times": {"this_property": ["Our DFT code, r²SCAN single point with electric field gradients (22 atoms, 128 k-points): 36 s on 4 vCPUs (Intel Xeon)."]}}